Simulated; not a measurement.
{"formula": "Zn2Ge2As3P", "space_group": "C2", "property": "band gap", "method": {"name": "HSE06, without phonons or spin–orbit coupling, but for the values that name the coupling", "program": "dft", "known_error": "In our tests on 150 semiconductors to which it gave 1 to 4 eV, HSE06 missed the measured gap by 0.3 eV on average, and was up to about 1 eV too narrow in ionic ones."}, "notes": ["In our tests on 16 gaps under 4 eV, HSE06 with the coupling was 0.2 eV narrower than measured on average, and it can be 1 eV narrower in an ionic crystal."], "values": {"band_gap_eV": 1.36, "gap_type": "direct", "valence_top_at": "Γ", "conduction_bottom_at": "Γ", "least_direct_gap_eV": 1.36, "band_gap_with_spin_orbit_eV": 1.3}, "structure": {"cell": {"a": 12.392, "b": 5.625, "c": 5.605, "beta": 116.63}, "sites": [["Zn", "4c", 0.1208, 0, 0.8613], ["Ge", "4c", 0.1236, 0.4862, 0.3787], ["As", "2a", 0, 0.7393, 0], ["As", "4c", 0.2499, 0.2405, 0.2488], ["P", "2b", 0, 0.2484, 0.5]], "relaxed_in": "r²SCAN", "starting_structure": "a calculated one from the Open Quantum Materials Database"}, "ground_state": {"method": "r²SCAN", "program": "dft", "energy_above_hull_meV_per_atom": 3, "band_gap_eV": 0.91, "magnetic_order": "none"}, "notes_on_the_results": {"notes": ["The gap with spin–orbit coupling is HSE06's, less the 0.06 eV that the coupling takes from the gap in r²SCAN on this structure."]}, "run_times": {"this_property": ["HSE06 single point with band energies (8 atoms, 5×5×5 k-mesh, bands at 3 k-points): 85 s on 16 vCPUs (AMD EPYC).", "r²SCAN+SOC single point with band energies (8 atoms, 96 k-points, with a search for the band edges): 95 s on 16 vCPUs (AMD EPYC).", "Together these used 48 vCPU-minutes.", "Of these, the runs added for a study of the band edges with spin–orbit coupling used 25 vCPU-minutes."]}}